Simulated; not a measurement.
{"formula": "Ru4PtGa5", "space_group": "P4/mmm", "property": "orbital make-up of the electronic states", "method": {"name": "r²SCAN, with Löwdin's projections of the states", "program": "our DFT code", "known_error": "In our tests on 61 crystals, our DFT code and VASP agreed within 0.05 eV on a centre and 1 point on a share nine times in ten, but another choice of orbitals often changes a share by 10 to 60% of itself, and typically moves a centre by 0.1 eV, or by 0.3 for an early metal's d and 0.7 for a metal's p."}, "notes": ["Our DFT code projects the states on free atoms' orbitals, made orthogonal by Löwdin's method, and our own script averages over energy, so counts and shares are approximate.", "A shell's centre is the mean energy of the middle 80% of its filled states, over all its element's atoms, and its marks are the means around their 10% and 90% points. Its count includes its share of the bonds, so a formally empty shell has one too.", "Energies are from the Fermi level, and states are counted down to −12 eV, or −17 for Ga 4s and Ga 4p. A shell may have gaps between its marks, so its centre is a mean and needn't be a level. Weight in a distant band can pull a mark far out, and the centre too.", "Densities of states are of both spins, and are converged to about 5%, except beside narrow peaks and in dips. Those at the Fermi level are averaged over about 0.1 eV, so beside a steep edge they take in its tail.", "The rest of the states lies in shells that aren't named, such as most elements' outer s, or in no orbital, as between the atoms. Most metals' empty p shells aren't projected on, so their neighbours' counts and shares take in part of that weight.", "These states are calculated without spin–orbit coupling, which would split Pt 5d."], "caution": "The crystal's structure or ground state is in some doubt; see the notes after the results.", "values": {"filled_shells": {"Ru 4d": {"electrons_per_atom": 7.5, "centre_eV": -2.11, "lower_mark_eV": -5.1, "upper_mark_eV": -0.4}, "Pt 5d": {"electrons_per_atom": 9.0, "centre_eV": -3.94, "lower_mark_eV": -6.3, "upper_mark_eV": -1.8}, "Ga 4s": {"electrons_per_atom": 0.9, "centre_eV": -7.68, "lower_mark_eV": -9.9, "upper_mark_eV": -4.6}, "Ga 4p": {"electrons_per_atom": 2.0, "centre_eV": -4.28, "lower_mark_eV": -8.4, "upper_mark_eV": -1.3}}, "states_at_the_fermi_level_per_eV_per_atom": 0.63, "mean_states_per_eV_per_atom_in_ranges_from_the_fermi_level": {"−1.5 to 0 eV": 0.96, "−0.3 to 0 eV": 0.77, "0 to 0.3 eV": 0.43, "0 to 1.5 eV": 0.29}, "shares_at_the_fermi_level_percent": {"Ru 4d": 78, "Ga 4p": 10, "Pt 5d": 5, "Ga 4s": 2, "the rest": 4}, "states_at_the_fermi_level_per_eV_per_atom_of_its_element": {"Ru 4d": 1.24, "Pt 5d": 0.31, "Ga 4s": 0.029, "Ga 4p": 0.13}}, "structure": {"cell": {"a": 3.027, "c": 14.947}, "sites": [["Ru", "2g", 0, 0, 0.2003], ["Ru", "2g", 0, 0, 0.4006], ["Pt", "1a", 0, 0, 0], ["Ga", "1d", 0.5, 0.5, 0.5], ["Ga", "2h", 0.5, 0.5, 0.109], ["Ga", "2h", 0.5, 0.5, 0.3027]], "relaxed_in": "r²SCAN", "starting_structure": "a calculated one from the Alexandria database"}, "ground_state": {"method": "r²SCAN", "program": "our DFT code", "energy_above_hull_meV_per_atom": 37, "magnetic_order": "ferromagnetic", "kind_of_order_is_decided_in_this_method": false}, "notes_on_the_results": {"notes": ["Within 1.5 eV of the Fermi level the density of states, per eV and atom and averaged over about 0.1 eV, is highest (1.07) at −1.30 eV. Within 1.5 eV of the Fermi level it is lowest (0.20) at +0.90 eV.", "The remaining notes are on the crystal's structure and ground state.", "The magnetic order is undecided, since the lowest states are too close to rank with confidence. DFT often gives a metal weak moments that the real one lacks, so this one's may not be real."]}, "run_times": {"this_property": ["Our DFT code, r²SCAN single point with density of states (10 atoms, 432 k-points, 2,420-point k-mesh for the density of states, spin-polarised): 50 s on 16 vCPUs (AMD EPYC)."]}}